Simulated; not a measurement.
{"formula": "Tl2O", "space_group": "R-3m", "property": "relaxed structure and ground state", "method": {"name": "r²SCAN+D4", "program": "dft", "in_general": "The crystal is relaxed with density functional theory in a plane-wave PAW code, using r²SCAN+D4, with spin. That is r²SCAN, a meta-GGA functional, with the D4 correction for dispersion forces. DFT starts from a learned potential's guess (PET-MAD or PET-OMat) where that lies near the starting structure, and from the starting structure too where the guess goes far. A few collinear magnetic orders are tried wherever a moment survives, and the relaxation keeps the starting symmetry unless such an order lowers it. All this is at 0 K, for perfectly ordered crystals, without zero-point energy, spin–orbit coupling or a Hubbard U. D4 adds an attraction between pairs of atoms, whose strength goes by their elements, their numbers of neighbours and their estimated charges, and a term for triples. For many elements the pairs' strength can change abruptly with the number of neighbours, which put steps of up to 40 meV per atom in the energies of their measured crystals as we scaled the cells. Such steps turned up with Be, Na, Mg, K, Ca, Cr, Mn, Fe, Co, Ni, Rb, Sr, Tc, Ru, Pd, In, Sn, Cs, Ba, Eu, Re, Os, Tl and Pb, though seldom with some of them. Smaller ones, of up to about 7 meV per atom, also turned up with some of the other elements, most often Mo and W.", "caveats": ["Spin–orbit coupling, which is left out, may narrow or close this gap. In our tests on 202 insulators with thallium, pooled over methods from PBE and r²SCAN to hybrids and G₀W₀, it took 0.15 eV off the gap in the median, and up to 1.0."]}, "notes": ["The dispersion term of r²SCAN+D4 can change abruptly with an atom's number of neighbours. As we scaled measured crystals' cells, this put steps of up to 13 meV per atom in the energies of some with Tl. We didn't check this crystal or its elements' references for such a step. One could make its cell and energy wrong."], "structure": {"cell": {"a": 3.525, "c": 38.741}, "sites": [["Tl", "6c", 0, 0, 0.122], ["Tl", "6c", 0, 0, 0.2892], ["O", "6c", 0, 0, 0.4165]], "relaxed_in": "r²SCAN+D4", "starting_structure": "a measured one from the Crystallography Open Database", "before_relaxation": {"space_group": "R-3m", "cell": {"a": 3.516, "c": 37.84}, "sites": [["Tl", "6c", 0, 0, 0.123], ["Tl", "6c", 0, 0, 0.29], ["O", "6c", 0, 0, 0.417]]}}, "values": {"volume_Å3_per_atom": 23.15, "density_g_per_cm3": 10.15, "formation_energy_eV_per_atom": -0.681, "band_gap_eV": 0.88, "least_direct_gap_eV": 0.98, "magnetic_order": "none"}, "measured": ["Measured at an unlisted temperature: a = 3.516 Å and c = 37.840 Å (Sabrowsky, Zeitschrift für anorganische und allgemeine Chemie 381, 266, 1971; COD 1528007). The relaxed volume is 2.9% larger. In the measured cell, the relaxed fractional coordinates put every atom within 0.04 Å of its measured place."], "notes_on_the_results": {"notes": ["Relaxed Tl₂O: space group R-3m, 6 atoms in the primitive cell, 23.15 Å³ per atom, 10.15 g/cm³", "Neighbours: Tl1 has 3 O at 2.53 Å [TlO₃ trigonal pyramid]. Tl2 has 3 O at 2.54 Å [TlO₃ trigonal pyramid]. O has 6 Tl (3 at 2.53 and 3 at 2.54 Å) [OTl₆ octahedron]. The shortest Tl–Tl distance is 3.52 Å.", "The strongest bonds, judged by their lengths, form layers, and the shortest contact between those is Tl–Tl at 3.98 Å.", "Formation energy: −0.681 eV per atom, from hcp Tl (space group P6_3/mmc) and O₂ molecules.", "Magnetism: no moments survive from a start with parallel spins.", "Band gap (r²SCAN+D4): 0.88 eV, indirect, from a point near k = (0, 0.44, 1) to the zone-boundary point k = (0.5, 0, 0.5). At their nearest, the two edges' k-points lie 0.28 Å⁻¹ apart. The least direct gap is 0.98 eV, at Γ. Spin–orbit coupling, which is left out, may narrow or close this gap. In our tests on 202 insulators with thallium, pooled over methods from PBE and r²SCAN to hybrids and G₀W₀, it took 0.15 eV off the gap in the median, and up to 1.0. Here k is in the reciprocal axes of the conventional cell."]}, "run_times": {"this_calculation": ["r²SCAN+D4 single point (6 atoms, 100 k-points, spin-polarised): 7 s on 4 vCPUs (AMD EPYC).", "r²SCAN+D4 relaxation, 2 runs (6 atoms): 15 s (289 k-points, 4 steps) and 24 s (128 k-points, 7 steps) on 4 vCPUs (AMD EPYC).", "r²SCAN+D4 single point with band energies, 5 runs (6 atoms, 196 k-points): from 5 s (bands at 26 k-points) to 15 s (bands at 112 k-points) on 4 vCPUs (AMD EPYC), summing to 53 s.", "Together these used 6.6 vCPU-minutes."]}}